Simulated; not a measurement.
{"formula": "Ba2AgAu3Zn4", "space_group": "P-4m2", "property": "surface energy and work function", "of": {"face": "(1 1 2)", "termination": "AuZn, with Ba2AgAuZn2 at 0.73 Å beneath it as cut"}, "method": {"name": "r²SCAN on a slab", "program": "dft", "known_error": "In our r²SCAN tests, work functions were 0.2 eV too low on average and up to 0.7 (37 faces of 16 crystals), and five elements' mean surface energies within 21% of measurement; compounds' are untested."}, "notes": ["The surface stress is rough: in our test on one face of a metal, it went from 0.8 to 1.9 N/m with the mesh and the thickness.", "The cut breaks 12.3 Ba–Zn (3.48 to 3.75 Å), 9.8 Ba–Au (3.46 to 3.78 Å), 7.4 Au–Zn (2.66 Å), 2.5 Ag–Zn (2.66 Å) and 2.5 Ba–Ag (3.46 Å) bonds per nm², for the two new faces together.", "The slab is bare and stoichiometric. A learned potential (PET-OMat) chose its cut and starting positions, from which r²SCAN relaxed it. A reconstruction may have been missed, and no other thickness was tried.", "The values leave out spin–orbit coupling."], "structure": {"cell": {"a": 4.723, "c": 10.179}, "sites": [["Ba", "2g", 0, 0.5, 0.2491], ["Ag", "1a", 0, 0, 0], ["Au", "1b", 0.5, 0.5, 0], ["Au", "2g", 0, 0.5, 0.6206], ["Zn", "1c", 0.5, 0.5, 0.5], ["Zn", "1d", 0, 0, 0.5], ["Zn", "2g", 0, 0.5, 0.8807]], "relaxed_in": "r²SCAN", "starting_structure": "a calculated one from the Alexandria database", "slab": {"atoms": 40, "thickness_A": 11.2, "surface_cell": {"a": 6.68, "b": 12.17, "gamma": 90.0}}}, "values": {"surface_energy_J_per_m2": 0.66, "work_function_eV": 3.08, "tensile_surface_stress_averaged_over_directions_N_per_m": 0.1, "outer_atoms_move_out_from_slab_middle_A": {"Au": -0.47, "Zn": -0.23}}, "ground_state": {"method": "r²SCAN", "program": "dft", "energy_above_hull_meV_per_atom": 18, "magnetic_order": "none"}, "run_times": {"this_property": ["The learned potential PET-OMat, first guess at the structure, which DFT may not use (10 atoms): 10 s on 4 vCPUs (Intel Xeon).", "The learned potential PET-OMat, screening and relaxations of candidate slabs, 3 runs (at most 112 atoms): from 24 s (1 face) to 4.3 min (12 faces) on 16 vCPUs (Intel Xeon), summing to 5.3 min.", "r²SCAN relaxation in a fixed cell, 4 runs (cell with vacuum): from 25 s (20 atoms, 64 k-points, 4 steps) to 1.9 min (40 atoms, 18 k-points, 6 steps) on 16 vCPUs, summing to 5.1 min.", "r²SCAN single point, 8 runs: from 12 s (10 atoms, 1,008 k-points) to 2.5 min (40 atoms, 81 k-points, cell with vacuum) on 16 vCPUs, summing to 8.2 min.", "Together these used 5.0 vCPU-hours.", "These runs were for 4 cuts of its faces together."]}}